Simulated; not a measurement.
{"formula": "Ca3Pd3Sn8", "space_group": "C2/m", "property": "plasma frequency and Fermi velocity", "method": {"name": "r²SCAN", "program": "The DFT code and BoltzTraP2 26.3.1", "known_error": "In our tests on 28 metals, its plasma frequencies missed the measured ones by 13% in the median and were mostly too high, most of all in the magnets Fe and FeSn, at 1.7 and 2.6 times the measured."}, "notes": ["BoltzTraP2 interpolated the bands from 3958 irreducible k-points. The sums over the Fermi surface are at 300 K, without spin–orbit coupling. The plasma frequency is Drude's, unscreened. All electrons are taken to have one mean free path λ, which isn't calculated. Correlations that make electrons heavier are left out.", "The remaining notes are on the crystal's structure and ground state.", "r²SCAN puts grey tin, the reference for Sn, about 0.1 eV per atom too far below white tin, the metal (against the real difference in Mehl et al., arXiv:2010.07168). So a metal's formation energy can be about 0.1 eV too high for each Sn atom, as our fit to measured intermetallics also finds, with a wide scatter. That changes its energy above the hull only where elemental Sn is a competing phase."], "structure": {"cell": {"a": 16.655, "b": 4.982, "c": 10.008, "beta": 125.98}, "sites": [["Ca", "2a", 0, 0, 0], ["Ca", "4i", 0.2873, 0, 0.3051], ["Pd", "2c", 0, 0, 0.5], ["Pd", "4i", 0.3494, 0, 0.6866], ["Sn", "4i", 0.1428, 0, 0.8523], ["Sn", "4i", 0.1471, 0, 0.4321], ["Sn", "4i", 0.3493, 0, 0.9509], ["Sn", "4i", 0.4952, 0, 0.3315]], "relaxed_in": "r²SCAN", "starting_structure": "a calculated one from the Alexandria database"}, "values": {"plasma_frequency_eV": 3.1, "rms_fermi_velocity_1e5_m_per_s": 4.55, "resistivity_times_mean_free_path_1e-16_ohm_m2": 25.3, "lowest_plasma_frequency_eV": 2.56, "highest_plasma_frequency_eV": 3.8, "resistivity_times_mean_free_path_along_best_axis_1e-16_ohm_m2": 18.6, "resistivity_times_mean_free_path_along_worst_axis_1e-16_ohm_m2": 32.8}, "ground_state": {"method": "r²SCAN", "program": "dft", "energy_above_hull_meV_per_atom": 96, "magnetic_order": "none"}, "notes_on_the_results": {"notes": ["The plasma frequency is 3.80 eV along b, 2.81 at 8° from the normal to the bc plane and 2.56 at 8° from c, with a root mean square of 3.10. On their own k-mesh, these sums have 0.43 states per eV and atom at the Fermi level.", "The resistivity times λ is 18.6 × 10⁻¹⁶ Ω m² along b, 29.0 at 13° from the normal to the bc plane and 32.8 at 13° from c, with a harmonic mean of 25.3."]}, "run_times": {"this_property": ["r²SCAN single point with band energies, 12 runs (14 atoms, 135 k-points): from 21 s (bands at 69 k-points) to 89 s (bands at 720 k-points) on 16 vCPUs, summing to 9.6 min.", "BoltzTraP2, band interpolation and Boltzmann transport, 4 runs (14 atoms, 6 bands): from 2 s (69 irreducible k-points) to 9 s (1,440 irreducible k-points) on 4 vCPUs, summing to 17 s.", "BoltzTraP2, band interpolation and Boltzmann transport (14 atoms, 6 bands, 3,958 irreducible k-points): 30 s on 32 vCPUs (AMD EPYC).", "Together these used 2.8 vCPU-hours."]}}